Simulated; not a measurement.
{"formula": "Cu3GeO2(PO4)2", "space_group": "P2_1/m", "property": "effective masses", "method": {"name": "r²SCAN without spin–orbit coupling or phonons, as the bare bands' conductivity masses, averaged over each edge's carriers at 300 K", "program": "The DFT code and BoltzTraP2 26.3.1", "known_error": "We have no test on magnets or on bands as narrow as its electrons' and holes', whose masses depend strongly on the functional, and whose real carriers often hop as small polarons."}, "notes": ["A carrier's mass is the harmonic mean over directions.", "The distance to the next band is the least at one k-point, among the states within 0.1 eV of the edge.", "The moments are held in their order, which a real crystal may have lost at 300 K. Another order, even of nearly the same energy, can halve or double a heavy mass.", "The remaining notes are on the crystal's structure and ground state.", "r²SCAN can choose the wrong magnetic order, or give one to a crystal that really has none."], "caution": "Some of these results are doubtful; see the notes after them.", "structure": {"cell": {"a": 4.665, "b": 8.295, "c": 9.607, "beta": 104.33}, "sites": [["Cu", "2a", 0, 0, 0], ["Cu", "4f", 0.0562, 0.0656, 0.3326], ["Ge", "2e", 0.313, 0.25, 0.8235], ["P", "2e", 0.5032, 0.25, 0.1323], ["P", "2e", 0.5927, 0.25, 0.5464], ["O", "2e", 0.2967, 0.25, 0.43], ["O", "2e", 0.52, 0.25, 0.6966], ["O", "2e", 0.605, 0.25, 0.9859], ["O", "2e", 0.7947, 0.25, 0.2501], ["O", "4f", 0.1129, 0.0749, 0.8271], ["O", "4f", 0.232, 0.5984, 0.4657], ["O", "4f", 0.325, 0.0978, 0.1387]], "relaxed_in": "r²SCAN", "starting_structure": "a calculated one from the Materials Project"}, "values": {"electron_mass_mₑ": 15, "electron_masses_by_direction_mₑ": {"along b": 8.3, "at 18° from the normal to the ab plane": 16, "at 18° from a": 49}, "electron_density_of_states_mass_mₑ": 13, "effective_density_of_conduction_states_at_300_K_per_cm3": 1.2e+21, "distance_to_the_next_conduction_band_of_its_spin_eV": 0.0, "hole_mass_mₑ": 11, "hole_masses_by_direction_mₑ": {"at 2° from c": 6.9, "along b": 11, "at 2° from the normal to the bc plane": 36}, "hole_density_of_states_mass_mₑ": 11, "effective_density_of_valence_states_at_300_K_per_cm3": 9.2e+20, "distance_to_the_next_valence_band_of_its_spin_eV": 0.0}, "ground_state": {"method": "r²SCAN", "program": "dft", "energy_above_hull_meV_per_atom": 17, "magnetic_order": "antiferromagnetic"}, "notes_on_the_results": {"notes": ["The gap of these bands, 1.56 eV, is well under HSE06's, 4.20, but HSE06 can overstate the gaps of such compounds, so either may be the nearer.", "The magnetic cell is twice as large as the crystal's primitive cell. That folds the bands, so the next band can be the same one, brought from another wavevector.", "The remaining notes are on the crystal's structure and ground state.", "Without a U, the gap in r²SCAN of a compound with moments on an open d shell can be several times too narrow."]}, "run_times": {"this_property": ["r²SCAN single point with band energies, 9 runs (64 atoms, 60 k-points, spin-polarised): from 39 s (bands at 1 k-point) to 4.2 min (bands at 160 k-points) on 16 vCPUs (AMD EPYC), summing to 27 min.", "BoltzTraP2, band interpolation and Boltzmann transport (64 atoms, 32 bands, 332 irreducible k-points): 7 s on 4 vCPUs (AMD EPYC).", "Together these used 7.1 vCPU-hours."]}}